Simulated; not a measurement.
{"formula": "SrMgNiH4", "space_group": "P2_13", "property": "elastic stiffness", "method": {"name": "r²SCAN, from the stresses under strains of about 1% with the atoms relaxed, at 0 K", "program": "dft", "known_error": "In our tests of r²SCAN on semiconductors and insulators without moments, the bulk modulus was typically 6% from the measured one (167 crystals), and the shear modulus 4%, mostly too high (57)."}, "notes": ["The constants are the independent ones, in Voigt's notation.", "The first three moduli are a polycrystal's, as Hill's means of Reuss's and Voigt's bounds, and they give the sound speeds and the Debye temperature. The hydrostatic bulk modulus is a single crystal's, in the limit of zero pressure. The minimum conductivity is Cahill's estimate of what vibrations alone would carry in the same solid fully disordered, at high temperature, and isn't the crystal's.", "An elastically stable crystal can still have unstable vibrations.", "The remaining notes are on the crystal's structure and ground state.", "The gap in r²SCAN is typically 20 to 30% too narrow, by our tests."], "structure": {"cell": {"a": 6.873}, "sites": [["Sr", "4a", 0.337, 0.337, 0.337], ["Mg", "4a", 0.652, 0.652, 0.652], ["Ni", "4a", 0.0612, 0.0612, 0.0612], ["H", "4a", 0.9279, 0.9279, 0.9279], ["H", "12b", 0.0398, 0.5816, 0.2337]], "relaxed_in": "r²SCAN", "starting_structure": "a measured one, of the deuterated compound, from the Crystallography Open Database"}, "values": {"bulk_modulus_GPa": 52.1, "shear_modulus_GPa": 32.8, "young_modulus_GPa": 81.3, "poisson_ratio": 0.24, "elastically_stable": true, "elastic_constants_GPa": {"C11": 90.6, "C12": 32.9, "C44": 35.7}, "density_g_per_cm3": 3.57, "hydrostatic_bulk_modulus_GPa": 52.1, "bulk_modulus_bounds_GPa": [52.1, 52.1], "shear_modulus_bounds_GPa": [32.6, 33.0], "universal_anisotropy_index": 0.05, "bulk_over_shear_modulus": 1.59, "young_moduli_along_x_y_z_GPa": [73.1, 73.1, 73.1], "linear_compressibilities_along_x_y_z_per_TPa": [6.39, 6.39, 6.39], "longitudinal_sound_speed_km_per_s": 5.18, "transverse_sound_speed_km_per_s": 3.03, "mean_sound_speed_km_per_s": 3.36, "debye_temperature_K": 442, "minimum_lattice_thermal_conductivity_W_per_m_K": 1.2}, "ground_state": {"method": "r²SCAN", "program": "dft", "energy_above_hull_meV_per_atom": 0, "magnetic_order": "none"}, "run_times": {"this_property": ["r²SCAN relaxation in a fixed cell for the elastic constants, 3 runs (28 atoms, 54 k-points): from 13 s (3 steps) to 27 s (4 steps) on 16 vCPUs (AMD EPYC), summing to 66 s."]}}